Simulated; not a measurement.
{"formula": "NpCl2F5", "space_group": "P-1", "property": "Bader charges", "method": {"name": "r²SCAN+rVV10, with Bader's analysis of the density", "program": "our DFT code", "known_error": "In our tests on over 100 crystals, our DFT code's and VASP's mean charges of an element differed by 0.01 e in the median, and by about 0.3 e at most, in perchlorates, where our DFT code's match a calculation with all the electrons."}, "notes": ["Sites are numbered by element in the order of the structure's list, and are given only where an element's atoms differ by 0.05 e or more.", "A Bader charge is not an oxidation state: in a salt it's usually smaller, and in an alloy it also counts how the atoms share the space.", "Our own script averages the atoms' charges, and gives any maximum of the density on a bond between two like atoms of a non-metal or metalloid to those atoms.", "The values leave out spin–orbit coupling.", "The remaining notes are on the crystal's structure and ground state.", "A partly filled 5f shell has several states in r²SCAN, and a calculation can end in one that is up to 0.1 eV per atom above the lowest, with another gap and another ranking of the magnetic orders.", "The ground state's moments on neptunium are the spins alone, without the orbital moments that spin–orbit coupling brings. The real moments on neptunium, and their order, may be quite different, or they may vanish.", "r²SCAN puts the filled 5f levels of neptunium too high and the empty ones too low, so the real gap may be much wider than r²SCAN's, as it was by 1.5 to 2 eV in our tests of three dioxides.", "r²SCAN+rVV10 can choose the wrong magnetic order, or give one to a crystal that really has none."], "caution": "The crystal's structure or ground state is in some doubt; see the notes after the results.", "structure": {"cell": {"a": 4.52, "b": 4.99, "c": 7.761, "alpha": 100.09, "beta": 84.4, "gamma": 63.28}, "sites": [["Np", "1a", 0, 0, 0], ["Cl", "2i", 0.2511, 0.4114, 0.4681], ["F", "1d", 0.5, 0, 0], ["F", "2i", 0.0123, 1.0636, 0.7535], ["F", "2i", 0.2469, 0.5415, -0.112]], "relaxed_in": "r²SCAN+rVV10", "starting_structure": "a calculated one from the Alexandria database"}, "values": {"mean_charges_e": {"Np": 3.03, "Cl": 0.02, "F": -0.61}, "charges_of_unlike_sites_e": {"F1": -0.72, "F2": -0.57, "F3": -0.6}, "mean_basin_volumes_Å3": {"Np": 15.3, "Cl": 27.4, "F": 15.9}}, "ground_state": {"method": "r²SCAN+rVV10", "program": "our DFT code", "energy_above_hull_meV_per_atom": 48, "magnetic_order": "antiferromagnetic", "kind_of_order_is_decided_in_this_method": false}, "notes_on_the_results": {"notes": ["The remaining notes are on the crystal's structure and ground state.", "The crystal's relaxation moved far from the starting structure.", "The magnetic order is undecided, since the lowest states are too close to rank with confidence."]}, "run_times": {"this_property": ["Our DFT code, r²SCAN+rVV10 single point with Bader charges, 2 runs (16 atoms, 160 k-points, spin-polarised): 94 s to 8.8 min each on 16 vCPUs (Intel Xeon)."]}}